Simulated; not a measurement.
{"formula": "Yb3O4Br", "space_group": "Cmcm", "property": "effective masses", "method": {"name": "r²SCAN without spin–orbit coupling or phonons, as the bare bands' conductivity masses, averaged over each edge's carriers at 300 K", "program": "The DFT code and BoltzTraP2 26.3.1"}, "notes": ["A carrier's mass is the harmonic mean over directions.", "The distance to the next band is the least at one k-point, among the states within 0.1 eV of the edge.", "A density-of-states mass is that of one band with both spins which would hold as many carriers.", "Spin–orbit coupling on its heavy atoms can change the masses markedly.", "The moments are held in their order, which a real crystal may have lost at 300 K. Another order, even of nearly the same energy, can halve or double a heavy mass.", "Values are capped at 50 mₑ. A heavier mass is only rough, and the interpolation's noise can make it far too light.", "Coordinates of k are in the reciprocal axes of the conventional cell.", "The remaining notes are on the crystal's structure and ground state.", "r²SCAN binds trivalent Yb too weakly, by about 0.6 eV for each Yb atom beyond its usual error, and divalent YbCl₂ by 0.4, in our tests against measurement. It also puts Yb's filled 4f levels too high, which narrows the gap of a compound of divalent Yb or closes it.", "Beside the open 4f shell of trivalent Ce, Eu or Yb, the gap in r²SCAN usually opens at the 4f levels, and was 4 to 8 times too narrow in our tests on five oxides.", "r²SCAN can choose the wrong magnetic order, or give one to a crystal that really has none."], "caution": "Some of these results are doubtful; see the notes after them.", "values": {"electron_mass_mₑ": 13, "electron_masses_by_direction_mₑ": {"along a": 5.7, "along c": 21, "along b": "over 50"}, "electron_density_of_states_mass_mₑ": 7.7, "effective_density_of_conduction_states_at_300_K_per_cm3": 5.4e+20, "conduction_bottom_at": "Γ", "distance_to_the_next_conduction_band_of_its_spin_eV": 0.0, "distance_to_the_conduction_bottom_of_the_other_spin_eV": 3.74, "hole_mass_mₑ": 4.3, "hole_masses_by_direction_mₑ": {"along a": 2.8, "along c": 4.2, "along b": 9.1}, "hole_density_of_states_mass_mₑ": 3.7, "effective_density_of_valence_states_at_300_K_per_cm3": 1.8e+20, "valence_top_at": "zone-boundary point k = (0, 1, 0)", "distance_to_the_next_valence_band_of_its_spin_eV": 0.0, "distance_to_the_valence_top_of_the_other_spin_eV": 0.5}, "structure": {"cell": {"a": 3.992, "b": 11.538, "c": 11.362}, "sites": [["Yb", "4c", 0, 0.3796, 0.25], ["Yb", "8f", 0, 0.3165, 0.6023], ["O", "4c", 0, 0.5656, 0.25], ["O", "4c", 0, 0.8076, 0.25], ["O", "8f", 0, 0.2694, 0.0895], ["Br", "4a", 0, 0, 0]], "relaxed_in": "r²SCAN", "starting_structure": "a guess, made by putting other elements into another crystal's structure, and relaxing or resizing it with learned potentials"}, "ground_state": {"method": "r²SCAN", "program": "dft", "energy_above_hull_meV_per_atom": 20, "magnetic_order": "ferromagnetic", "kind_of_order_is_decided_in_this_method": false}, "notes_on_the_results": {"notes": ["Electrons, whose edge lies at Γ: 5.73 mₑ along a, 20.8 along c and 210 along b, with a harmonic mean of 13.2. Their density-of-states mass, that of one band with both spins which would hold as many carriers as all their valleys do, is 7.71 mₑ. At the edge's own wavevector, the next band of its spin lies 0.08 eV higher. Among the states within 0.1 eV of the edge, that vertical distance falls to zero. The other spin's edge lies about 3.74 eV higher.", "HSE06 puts the valence top at Γ, so the holes' masses may differ from these.", "The gap of these bands, 0.51 eV, is well under HSE06's, 4.51, so their edges may be other states than the real ones, or have other shapes.", "The remaining notes are on the crystal's structure and ground state.", "The magnetic order is undecided, since the lowest states are too close to rank with confidence."], "on_the_method": {"known_error": "We have no test on magnets or on bands as narrow as its electrons' and holes', whose masses depend strongly on the functional, and whose real carriers often hop as small polarons."}}, "run_times": {"this_property": ["r²SCAN single point with band energies, 8 runs (16 atoms, 180 k-points, spin-polarised): from 27 s (bands at 9 k-points) to 84 s (bands at 160 k-points) on 16 vCPUs, summing to 6.7 min.", "BoltzTraP2, band interpolation and Boltzmann transport (16 atoms, 17 bands, 437 irreducible k-points): 17 s on 4 vCPUs (Intel Xeon).", "Together these used 1.8 vCPU-hours."]}}